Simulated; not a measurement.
{"formula": "Hf2Fe5B4", "space_group": "Fmmm", "property": "electric field gradients and quadrupole couplings", "method": {"name": "r²SCAN", "program": "dft", "known_error": "In our tests on 74 crystals, none a known magnet or with a U, 83 quadrupole couplings lay typically 10% from the measured ones, but small ones can be far off, and in four salts with nearly degenerate d orbitals Fe's Mössbauer splittings were mostly 1.6 to 3 times too large."}, "notes": ["The gradients are for atoms at rest. Vzz is the tensor's principal value of largest size. A coupling is the size of eQVzz/h, for the isotope's tabulated quadrupole moment Q (Stone, IAEA, INDC(NDS)-0833, 2021). A site's number counts its element's sites in the structure's order.", "Spin–orbit coupling is left out, which can move the gradients at and beside Hf. In our tests it moved some heavy elements' by next to nothing, and Bi's in Bi₂Se₃ by over half.", "At Hf, Fe1, Fe2 and Fe3, a coarser mesh of k-points may change the gradient by up to a quarter, or by 0.04 × 10²¹ V/m² where it is small.", "The gradients are those of the magnetic state, whose order, uneven filling of the orbitals or slight distortion can give a site a gradient or an asymmetry that the structure's symmetry forbids. Where it makes a site's atoms differ, the largest is given. An NQR line leaves out the hyperfine field of that order, which would split it.", "The remaining notes are on the crystal's structure and ground state.", "r²SCAN puts the magnetic metals Cr, Fe and Co too low in energy beside many of their compounds, so one that has been made can seem unstable, most of all where that element is among its competing phases.", "r²SCAN can give a metal moments that are too large, or that the real one lacks, and can choose the wrong order."], "values": {"sites": {"Hf": {"Vzz_1e21_V_per_m2": 6.59, "asymmetry": 0.21, "isotope": "177Hf", "quadrupole_coupling_size_MHz": 537, "highest_NQR_line_MHz": 115}, "Fe1": {"Vzz_1e21_V_per_m2": 5.33, "asymmetry": 0.78}, "Fe2": {"Vzz_1e21_V_per_m2": -5.42, "asymmetry": 0.78}, "Fe3": {"Vzz_1e21_V_per_m2": 4.66, "asymmetry": 0.12}, "B": {"Vzz_1e21_V_per_m2": 1.27, "asymmetry": 0.73, "Vzz_axis": "at 85° to its shortest bond (to Fe)", "isotope": "11B", "quadrupole_coupling_size_MHz": 1.24, "highest_NQR_line_MHz": 0.675}}}, "structure": {"cell": {"a": 4.834, "b": 8.711, "c": 11.151}, "sites": [["Hf", "8i", 0, 0, 0.3577], ["Fe", "4a", 0, 0, 0], ["Fe", "8e", 0.25, 0.25, 0], ["Fe", "8f", 0.25, 0.25, 0.25], ["B", "16m", 0, 0.1265, 0.1457]], "relaxed_in": "r²SCAN", "starting_structure": "a calculated one from the Alexandria database"}, "ground_state": {"method": "r²SCAN", "program": "dft", "energy_above_hull_meV_per_atom": 254, "magnetic_order": "ferrimagnetic"}, "notes_on_the_results": {"notes": ["By Löwdin's projections, B's p orbital along the axis of Vzz holds 0.84 electrons, and the two across it 0.98 each on average. These counts move charge from anions to cations, so they compare only between sites with like neighbours, and to about 0.03 electron. In our tests an imbalance of under 0.2 electron followed the gradient poorly."]}, "run_times": {"this_property": ["r²SCAN single point with electric field gradients, 2 runs (11 atoms, spin-polarised): 54 s (720 k-points) and 79 s (1,620 k-points) on 16 vCPUs.", "r²SCAN single point (11 atoms, 720 k-points, spin-polarised): 57 s on 16 vCPUs (Intel Xeon).", "Together these used 51 vCPU-minutes."]}}